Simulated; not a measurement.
{"formula": "MgAg4Sb2", "space_group": "R-3m", "property": "optical response and colour of a metal", "method": {"name": "r²SCAN", "program": "dft", "known_error": "In our tests on 21 metals, its reflectance near 633 nm missed the measured one by 4 percentage points in the median, but by 19 to 28 in copper, TiN and AuAl₂, and in an earlier test by 38 in VN."}, "notes": ["The spectrum is that of independent particles, without local fields or spin–orbit coupling. The free electrons' damping isn't calculated, but taken as 0.1 eV. The transitions between bands are smeared by 0.1 eV, and their lifetimes, which would smooth peaks and dips, are left out.", "A reflectance is a flat surface's at normal incidence, and the colour is that of its mirror reflection in daylight. They and ε are means over polarisations. The film is free-standing and has that mean ε, and the sunlight is AM1.5G. The sphere is far smaller than the wavelength, and a value for a range is a mean over photon energy.", "r²SCAN puts the filled d bands of Ag too high, so any transitions from them begin too low, in a true metal by some tenths of an eV.", "The lowest plasmon is taken as the first energy at which ε₁ rises through zero with an ε₂ under 2, or under 5 if that zero is sharp. The strongest peak of energy loss can lie far higher. Over 8 eV ε₁ often grazes zero, so the plasmon can be many eV wide, and another zero could have counted. Its energy hasn't been tested against measurement."], "structure": {"cell": {"a": 4.707, "c": 22.99}, "sites": [["Mg", "3a", 0, 0, 0], ["Ag", "6c", 0, 0, 0.1434], ["Ag", "6c", 0, 0, 0.4366], ["Sb", "6c", 0, 0, 0.2686]], "relaxed_in": "r²SCAN", "starting_structure": "a guess, made by putting other elements into another crystal's structure, and relaxing or resizing it with learned potentials"}, "values": {"unscreened_plasma_energy_of_free_electrons_eV": 3.39, "least_unscreened_plasma_energy_over_polarisations_eV": 3.09, "polarisation_of_plasmon_and_onset": "along c", "lowest_plasmon_eV": 11.0, "interband_onset_eV": null, "reflectance_percent": {"450 nm": 60, "550 nm": 57, "633 nm": 55, "650 nm": 54}, "permittivity_at_633_nm": {"ε1": 13, "ε2": 28}, "interband_ε2": {"0.5 eV": 15, "0.75 eV": 6.8, "1 eV": 9.3, "1.25 eV": 15, "1.5 eV": 22, "2 eV": 28, "3 eV": 19, "5 eV": 4.8}, "colour_CIELAB": {"L*": 80, "a*": 0, "b*": -3, "C*": 3}, "sunlight_absorbed_by_an_opaque_piece_percent": 47, "daylight_through_a_10_nm_film_percent": 15, "width_of_hyperbolic_range_eV": 0.0, "absorption_of_a_small_sphere_in_water_um2_per_um3": {"400 to 700 nm": 9.9, "700 to 1350 nm": 3.1}, "mean_interband_ε2_from_800_to_2500_nm": 13}, "ground_state": {"method": "r²SCAN", "program": "dft", "energy_above_hull_meV_per_atom": 87, "magnetic_order": "none"}, "notes_on_the_results": {"notes": ["The free electrons' plasma energy is 3.39 eV (3.1 across c and 3.9 along c). The plasmon is given for light polarised along c, where the crystal conducts best. That polarisation's ε₁ first rises through zero at 0.76 eV, but with an ε₂ of 7.7 that is too damped to count as a plasmon. The lowest zero that is sharp, or has little loss, is the plasmon at 11.00 eV.", "Up to 8 eV, the mean ε₂ of the transitions between bands has a local peak of 29 at 2.1 eV. For light polarised along c, the ε₂ of the transitions between bands is already over 1 at 0.3 eV, the lowest energy that is looked at, so no onset is given. A clear window, in which it stays under 1 just above the plasmon, is looked for only where the plasmon lies under 5 eV.", "At 633 nm, depending on the polarisation, it reflects 56% across c and 53% along c, a contrast of 3 points.", "Between 0.5 and 5 eV, a small sphere of it in water absorbs with its most prominent peak at 0.72 eV, where its cross-section for each volume is 7.8 μm² per μm³ and ε is −3.0 + 8.0i for the polarisation that absorbs most. By 5 eV that cross-section has risen further, to 109. The sphere's plasmon needs ε₁ near −3.5 and a small ε₂.", "From 2.46 eV to 2.68 eV, ε₁ is negative for one polarisation and positive for another. But to count as hyperbolic it has to be larger in size than ε₂ in both, and no such range is 0.05 eV wide. Within that stretch it comes nearest at 2.52 eV, where ε is 2.5 + 24i across c and −3.3 + 31i along c."]}, "run_times": {"this_property": ["r²SCAN single point with independent-particle optics (7 atoms, 500 k-points, 102 bands, k·p interpolation between the k-points): 73 s on 4 vCPUs (AMD EPYC)."]}}